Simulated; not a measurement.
{"formula": "Rb2CoPd2S4", "space_group": "Fmmm", "property": "electric field gradients and quadrupole couplings", "method": {"name": "r²SCAN+rVV10", "program": "dft", "known_error": "In our tests on 74 crystals, none a known magnet or with a U, 83 quadrupole couplings lay typically 10% from the measured ones, but small ones can be far off, and in four salts with nearly degenerate d orbitals Fe's Mössbauer splittings were mostly 1.6 to 3 times too large."}, "notes": ["The gradients are for atoms at rest. Vzz is the tensor's principal value of largest size. A coupling is the size of eQVzz/h, for the isotope's tabulated quadrupole moment Q (Stone, IAEA, INDC(NDS)-0833, 2021).", "The gradients are those of the magnetic state, whose order, uneven filling of the orbitals or slight distortion can give a site a gradient or an asymmetry that the structure's symmetry forbids. Where it makes a site's atoms differ, the largest is given. An NQR line leaves out the hyperfine field of that order, which would split it.", "The remaining notes are on the crystal's structure and ground state.", "r²SCAN's large moments can open a gap in a chalcogenide or pnictide of Fe, Co or Ni that is really a metal, as FeSe is, though a real gap may also be over twice as wide.", "r²SCAN+rVV10 can choose the wrong magnetic order, or give one to a crystal that really has none."], "caution": "Some of these results are doubtful; see the notes after them.", "values": {"sites": {"Rb": {"Vzz_1e21_V_per_m2": -3.06, "asymmetry": 0.33, "isotope": "87Rb", "quadrupole_coupling_size_MHz": 9.88, "highest_NQR_line_MHz": 5.03}, "Co": {"Vzz_1e21_V_per_m2": -12.6, "asymmetry": 0.55, "Vzz_axis": "along c", "isotope": "59Co", "quadrupole_coupling_size_MHz": 128, "highest_NQR_line_MHz": 26.6}, "Pd": {"Vzz_1e21_V_per_m2": null}, "S": {"Vzz_1e21_V_per_m2": -4.2, "asymmetry": 0.99, "isotope": "33S", "quadrupole_coupling_size_MHz": 7.05, "highest_NQR_line_MHz": 4.06}}}, "structure": {"cell": {"a": 6.238, "b": 10.057, "c": 13.486}, "sites": [["Rb", "8i", 0, 0, 0.34], ["Co", "4a", 0, 0, 0], ["Pd", "8e", 0.25, 0.25, 0], ["S", "16m", 0, 0.1606, 0.1124]], "relaxed_in": "r²SCAN+rVV10", "starting_structure": "a calculated one, made by putting other elements into a structure from the Materials Project or the Crystallography Open Database and relaxing it with the learned potential PET-OMat"}, "ground_state": {"method": "r²SCAN+rVV10", "program": "dft", "energy_above_hull_meV_per_atom": 21, "magnetic_order": "antiferromagnetic"}, "notes_on_the_results": {"notes": ["In 10²¹ V/m², Vzz comes out as +5.48 (asymmetry 0.55) at Pd. That isn't given as a value, since it's what is left of large parts that cancel, on which our codes have disagreed.", "By Löwdin's projections, Co's d orbitals hold 7.77 electrons, and dxy + dx²−y² − (dxz + dyz)/2 − dz² is −0.28, with z along the axis of Vzz. These counts move charge from anions to cations, so they compare only between sites with like neighbours, and to about 0.03 electron. A positive imbalance makes Vzz more positive, but uneven p orbitals, which aren't counted, often outweigh it.", "Where the asymmetry is near 1, Vzz's sign and axis say little."]}, "run_times": {"this_property": ["r²SCAN+rVV10 single point with electric field gradients (18 atoms, 96 k-points, spin-polarised): 55 s on 16 vCPUs (Intel Xeon).", "r²SCAN+rVV10 single point (18 atoms, 96 k-points, spin-polarised): 90 s on 16 vCPUs (Intel Xeon).", "Together these used 39 vCPU-minutes."]}}